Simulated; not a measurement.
{"material": "amorphous As₈Te₈₄Se₈", "family": "selector and phase-change alloys", "design": {"base": "Te", "second": "Se", "second_percent": 8, "third": "As", "third_percent": 8, "fourth": null, "fourth_percent": 0}, "nominal_atomic_percent": {"As": 8.0, "Se": 8.0, "Te": 84.0}, "method": "One cell of this glass. A learned potential (a NEP) made a melt of about 100 atoms at 1400 K. The DFT code then cooled it on r²SCAN+rVV10's own forces, from 1200 to 300 K at 14 K/ps under 0.3 GPa, at Γ, with large-core PAW datasets, a cutoff of 300 eV, a smearing of 0.15 eV, steps of 10 fs and a loose convergence of the electrons. It then relaxed the atoms and the volume at 0 K, with its usual datasets. One cell's values scatter about the glass's. The load was chosen to bring six trial glasses near their measured densities when a learned potential cooled them. So fast a quench leaves more disorder than a real glass has, and the composition may really crystallise or unmix. The DFT code calculated the cells in r²SCAN+rVV10 at Γ, without spin. A cell counts as relaxed if no force is over 0.15 eV/Å. A learned potential proposes how the ions follow a strain or a field, and directions in which it slides are pinned. That can leave one cell's modulus a fifth too high. The moduli are Voigt's averages, an upper bound. Neighbours are counted within 0.4 Å of the sum of their covalent radii but not across four-membered rings, and their means are over the atoms. The mean bond length averages each kind of bond's median. The formation energy is from the elements' crystals, in the same build and at the same cutoff but on their own k-meshes, with no correction. The electrons' responses are plain r²SCAN's. ε∞ and the Born charges are by perturbation theory, on a shifted 2×2×2 mesh. The spectrum is the DFT code's, of independent electrons on a 2×2×2 mesh, with the empty bands raised by HSE06's shift. Tauc's line is fitted where α is 100,000 to 400,000 per cm. The index is at 1550 nm, from that spectrum alone. The index leaves out the defects' absorption, below the Tauc gap or under 0.25 eV in r²SCAN. From that cut up to the foot of the range of Tauc's fit, or to 0.2 eV above the cut if that is higher, ε₂ is capped by a curve of Tauc's form, (1 − cut/E)², which is scaled to meet the spectrum there, so that ε₂ falls to zero with no step. That shape is a choice. The cut, and the share of ε₂ that the cap keeps, are the whole glass's. A nearly gapless cell's index can be a fifth from the others'. In plain r²SCAN this cell's gap is 0.81 eV at Γ, but 0.58 eV on the spectrum's mesh, so a gap at Γ overstates its band gap.", "check_against_measurements": "None of these values has been checked against measurements.", "atoms_in_the_cell": {"As": 8, "Se": 8, "Te": 84}, "density_g_per_cm3": 5.477, "youngs_modulus_gpa": null, "mean_coordination": 2.24, "mean_bond_length_angstrom": 2.74, "formation_energy_ev_per_atom": 0.103, "static_dielectric_constant": 25.351, "refractive_index": 4.242, "tauc_gap_ev": 0.765, "bulk_modulus_gpa": null, "shear_modulus_gpa": null, "electronic_dielectric_constant": 15.853, "hse06_gap_between_levels_at_gamma_ev": 1.15, "failures": [], "structure_relaxed_by_dft": {"cubic_cell_side_angstrom": 15.359, "positions_angstrom": {"As": [[13.006, 8.455, 3.573], [4.789, 4.892, 1.197], [13.183, 11.654, 1.203], [1.705, 5.001, 14.912], [12.086, 7.712, 7.458], [11.448, 0.608, 6.93], [5.545, 2.448, 7.751], [6.324, 11.193, 0.992]], "Se": [[3.106, 3.324, 0.573], [5.69, 5.447, 14.351], [15.198, 2.128, 2.583], [0.618, 10.438, 12.216], [13.312, 8.358, 9.489], [14.338, 12.008, 8.083], [10.379, 9.398, 7.461], [8.161, 4.83, 2.232]], "Te": [[13.882, 3.849, 14.949], [15.302, 6.012, 2.674], [1.633, 8.515, 9.029], [10.134, 13.903, 10.103], [1.174, 0.352, 10.519], [7.033, 4.065, 11.095], [4.883, 13.782, 6.75], [8.356, 7.922, 6.838], [1.11, 4.705, 9.081], [10.945, 6.906, 4.14], [11.579, 10.624, 3.117], [13.596, 0.068, 8.41], [2.499, 13.659, 13.905], [8.788, 7.207, 13.943], [11.718, 0.139, 0.514], [11.558, 3.711, 7.987], [1.954, 2.332, 7.79], [3.575, 14.689, 11.444], [0.815, 10.715, 3.848], [12.699, 14.175, 11.243], [6.491, 3.0, 13.639], [8.141, 11.196, 11.341], [15.283, 10.107, 1.249], [4.343, 13.923, 2.536], [8.118, 4.242, 5.121], [3.065, 3.688, 5.544], [2.691, 9.813, 13.745], [0.332, 6.31, 11.939], [6.497, 2.955, 1.715], [13.269, 6.503, 0.357], [8.118, 11.84, 8.634], [3.748, 10.817, 3.456], [7.822, 3.755, 7.925], [8.772, 11.205, 0.053], [7.935, 15.327, 3.672], [6.807, 10.385, 3.44], [11.327, 14.47, 3.222], [13.957, 13.76, 3.96], [13.9, 4.712, 6.661], [8.129, 13.773, 5.976], [5.398, 6.776, 5.089], [10.404, 8.312, 11.927], [14.647, 8.208, 13.7], [3.027, 8.258, 4.578], [9.648, 2.042, 4.387], [11.707, 2.985, 1.147], [13.23, 2.582, 9.848], [7.847, 14.837, 0.217], [7.076, 7.501, 2.971], [6.593, 8.211, 8.936], [3.501, 0.992, 3.886], [9.648, 8.688, 0.813], [6.417, 8.866, 12.915], [2.374, 10.35, 7.055], [3.417, 6.351, 8.983], [9.393, 3.337, 14.821], [2.345, 14.806, 5.878], [1.211, 5.743, 5.295], [7.934, 0.057, 12.879], [0.016, 12.763, 13.236], [5.678, 0.015, 8.852], [0.899, 0.424, 0.944], [2.131, 7.003, 1.233], [5.076, 15.281, 0.261], [11.278, 13.236, 13.616], [12.574, 4.658, 4.233], [14.468, 0.808, 14.183], [1.412, 12.439, 8.749], [9.637, 0.903, 8.833], [10.66, 2.42, 12.555], [13.932, 8.908, 5.989], [5.596, 10.701, 8.091], [4.567, 3.372, 10.0], [5.241, 8.89, 0.024], [12.09, 4.766, 12.084], [4.351, 10.551, 11.648], [10.906, 13.442, 6.12], [0.619, 2.345, 12.329], [10.361, 6.072, 10.309], [14.813, 0.843, 4.799], [12.368, 10.761, 14.202], [6.199, 12.908, 12.335], [3.002, 5.864, 12.793], [12.967, 10.849, 9.903]]}}, "notes_on_the_results": {"why_null": "Values of youngs_modulus_gpa, bulk_modulus_gpa and shear_modulus_gpa that aren't known to be sound are left out."}, "run_times": ["melt and quench on a learned NEP in LAMMPS, and an anneal on PET-MAD-S 1.6, of which only 4 hot melts are used here, 6 runs (100 atoms): 838 to 1,147 s each on 4 vCPUs (AMD EPYC).", "r²SCAN+rVV10 dynamics in the DFT code, for one of a quench's four stages, 16 runs (100 atoms): 171 to 291 s each on one H100.", "r²SCAN+rVV10 relaxation, 4 runs (100 atoms): 254 to 805 s each on 8 vCPUs (Intel Xeon).", "r²SCAN optical spectrum and HSE06 levels in the DFT code, 4 runs (100 atoms): 141 to 553 s each on 16 vCPUs (AMD EPYC, Intel Xeon).", "r²SCAN+rVV10 elastic constants in the DFT code, with the ions' moves proposed by the learned potential PET-MAD-S 1.6, 3 runs (100 atoms): 373 to 447 s each on 16 vCPUs (AMD EPYC).", "r²SCAN response to a field in the DFT code, 3 runs (100 atoms): 24 to 38 s each on one H100.", "r²SCAN+rVV10 force constants in the DFT code, along moves proposed by the learned potential PET-MAD-S 1.6, 2 runs (100 atoms): 202 to 240 s each on 16 vCPUs (AMD EPYC, Intel Xeon).", "elastic constants in the DFT code, with no result: 158 s on 16 vCPUs (Intel Xeon).", "r²SCAN+rVV10 force constants in the DFT code, with no result: 148 s on 16 vCPUs (AMD EPYC)."]}